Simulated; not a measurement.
{"step": "HCl* → Cl* + H*", "covered_by": "O*, 6 in the cell, or 5.8 a nm²", "face": "Ir(111)", "about": "Part of a network of reactions for the thermal atomic layer deposition of Ir on itself. The slab was cut from the crystal at rev-vdW-DF2's lattice (a = 3.859 Å), and is 11.1 Å thick, with its lowest 67% of atoms held. In rev-vdW-DF2's tests of this slab with Cl, CO and an adatom, a finer k-mesh than the energies' moved an energy of adsorption by up to 0.02 eV (1.0%), a wider cell (where the site was the same) by 0.05 eV (2.3%), and more held layers by 0.06 eV (2.9%), where the percentages are of those energies' mean size.", "method": "Plane-wave PAW DFT in our DFT code. rev-vdW-DF2 made the structures and vibrations, from starts that learned potentials proposed, and r²SCAN+rVV10, optB88-vdW and RPBE are single points on those structures. optB88-vdW is close kin to rev-vdW-DF2, so their agreement shows little. RPBE has no dispersion, so it binds large fragments too weakly, to the slab and to each other. A star marks what is adsorbed. Energies are electronic, with no zero-point energy unless they say so. PET-MAD ran with D3 dispersion. The slab is Ir96, with its lowest 64 atoms held, in a cell of 1.03 nm² by 27.5 Å, with a dipole correction. Its k-mesh is 2×2 shifted for structures and 3×3 shifted for energies, which are extrapolated from a Gaussian smearing of 0.2 eV. Each energy had a search for lower electronic states. rev-vdW-DF2's also tested for a magnet, and the other methods have spin only where it found one. In a bond or a structure the slab's atoms are marked (s) and the layer's (l), and z is from the slab's highest atom under the layer alone. Atoms count as bonded within 1.22 times the sum of their covalent radii plus 0.1 Å, and hollows of different stacking aren't told apart. Wavenumbers are with the slab held still, so by the reduced mass the stretch of a bond to one of its atoms is too low, by up to about half where that atom is much the lighter. The layer is held still too, so the stretch of a heavy atom's bond to one of its light atoms can be several times too low. The layer's copies are spectators, and whatever the equation names is added to them. Every structure has that same count, which stay whole on the slab but are arranged anew, and its energy is taken against the layer alone, as its own search arranged it, which needn't be the lowest way. What is added can squeeze the spectators into the rest of a small cell, which can cost more than on a wide face at this coverage. Only a metal atom that is added, bare or in a complex, may bond to spectators, and not if one of its ligands is their like. Any other bond to one counts as another species, and so as another step. Whether such a layer would form, or last at a process's temperature, isn't tested here. Each reactant and product is at its lowest found, in a cell of its own with the whole layer.", "the_layer_alone_in_rev-vdW-DF2": {"copies_by_their_bonds": {"O to 3 Ir": 6}}, "search": "The learned potential PET-MAD began 18 scans and 40 guesses with the bonds half made, tried tops in 64 further arrangements of the spectators, and refined the lowest. DFT tried 3 of its lowest paths, and a lower one may exist. Moves between sites, of the spectators too, are taken to be faster than the step.", "known_errors": ["Against 15 barriers of small molecules on Ru, Rh, Ir and NiAl, derived from measurements (three are those of functionals that match molecular beams, one of them RPBE), the mean absolute error was 0.41 eV (46% of the mean size) in rev-vdW-DF2, 0.50 (55%) in r²SCAN+rVV10, 0.35 (39%) in optB88-vdW and 0.16 (18%) in RPBE. On average rev-vdW-DF2 put the 7 from the gas 0.56 eV (77%) too low, the 5 splittings on the surface 0.29 eV (31%) too low and the 3 recombinations 0.28 eV (22%) too high. In rev-vdW-DF2, 29 differences between them of over 0.2 eV (0.87 on average) were 58% off, and 86% had the right sign. So rev-vdW-DF2 missed our pass mark (0.2 eV and 25%, with differences under 50% off and 85% right in sign). RPBE met it. Trends between faces are barely tested. No measured case had a halogen, a precursor or a large ligand, or was on Mo or a silicide.", "That check is of clean faces. Among spectators only two values were checked, water's binding among O on Ru and CO's barrier to burning among O on Rh (with 0.44 of a layer, against the measured 0.5), and the mean absolute error was 0.18 eV (20% of the mean size) in rev-vdW-DF2, 0.33 (37%) in r²SCAN+rVV10, 0.18 (21%) in optB88-vdW and 0.27 (30%) in RPBE. These are too few for a pass.", "A lower arrangement may exist. A fragment that is no step's reactant has seldom had such a start.", "Of 161 random states and tops on covered faces, a search twice as long from another seed found one lower by over 0.1 eV for 29 (18%), by 1.12 eV at most, and only a higher one for 25. It found one for 1 of the 2 that had none.", "In 14 random cases with no spin in the narrower cells, VASP's r²SCAN+rVV10 gave the saddles' heights over their two ends within 0.008 eV of this program's on average (1.0% of their mean size), and 0.04 eV at worst."], "outcome": "The top is a saddle that was converged on DFT's forces, with a negative curvature along its mode. DFT relaxations from its two sides gave the structures before and after it. Those could stop at 0.05 eV/Å, so either may be a shelf and no true minimum.", "top_above_the_reactants_eV": {"covered": {"rev-vdW-DF2": 0.19, "r²SCAN+rVV10": 0.21, "optB88-vdW": 0.22, "RPBE": 0.2, "range": "0.03 eV, 15% of their mean size (0.03 eV without RPBE)"}, "clean": {"rev-vdW-DF2": 0.02, "r²SCAN+rVV10": 0.02, "optB88-vdW": 0.03, "RPBE": 0.06}}, "top_above_the_free_molecule_eV": {"covered": {"rev-vdW-DF2": -0.31, "r²SCAN+rVV10": -0.44, "optB88-vdW": -0.29, "RPBE": 0.29, "range": "0.73 eV, 220% of their mean size (0.15 eV without RPBE)", "signs": "differ, but only by RPBE's"}, "clean": {"rev-vdW-DF2": -0.26, "r²SCAN+rVV10": -0.37, "optB88-vdW": -0.24, "RPBE": 0.27}}, "top_above_the_products_eV": {"covered": {"rev-vdW-DF2": 0.86, "r²SCAN+rVV10": 0.96, "optB88-vdW": 0.88, "RPBE": 0.79, "range": "0.17 eV, 19% of their mean size (0.10 eV without RPBE)"}, "clean": {"rev-vdW-DF2": 1.19, "r²SCAN+rVV10": 1.38, "optB88-vdW": 1.14, "RPBE": 1.01}}, "reaction_energy_eV": {"covered": {"rev-vdW-DF2": -0.67, "r²SCAN+rVV10": -0.75, "optB88-vdW": -0.66, "RPBE": -0.59, "range": "0.16 eV, 24% of their mean size (0.09 eV without RPBE)", "signs": "agree"}, "clean": {"rev-vdW-DF2": -1.17, "r²SCAN+rVV10": -1.36, "optB88-vdW": -1.11, "RPBE": -0.96}}, "rise_of_the_top_from_the_clean_face_eV": {"rev-vdW-DF2": -0.05, "r²SCAN+rVV10": -0.07, "optB88-vdW": -0.05, "RPBE": 0.02, "range": "0.09 eV, of values near zero (0.02 eV without RPBE)", "signs": "too near zero to tell"}, "rates": {"about": "By transition-state theory, at kT/h over the highest in free energy of the top and the two sides, with no tunnelling, diffusion or count of equivalent paths. Where two fragments meet, a constant is per site, and is to be multiplied by both coverages. The adsorbate's atoms vibrate harmonically on a rigid slab, with imaginary modes and those under 50 cm⁻¹ raised to that, which understates the entropy of what is loosely bound. They leave out the layer's own vibrations and the entropy of its arrangements.", "°C": [200, 300, 400], "forward": {"rev-vdW-DF2_zero_point_change_to_the_top_eV": -0.1, "rev-vdW-DF2_prefactor_over_the_top_at_300_°C_per_s": "2.5e+12", "log10_rate_constant_per_s": {"rev-vdW-DF2": [11.4, 11.6, 11.7], "r²SCAN+rVV10": [11.1, 11.4, 11.5], "optB88-vdW": [11.0, 11.3, 11.5], "RPBE": [11.3, 11.5, 11.6], "range": [0.4, 0.3, 0.2], "range_without_RPBE": [0.4, 0.3, 0.2]}}, "backward": {"rev-vdW-DF2_zero_point_change_to_the_top_eV": -0.09, "rev-vdW-DF2_prefactor_over_the_top_at_300_°C_per_s": "8.2e+12", "log10_rate_constant_per_s": {"rev-vdW-DF2": [4.7, 6.2, 7.2], "r²SCAN+rVV10": [3.5, 5.2, 6.4], "optB88-vdW": [4.4, 5.9, 7.0], "RPBE": [5.4, 6.7, 7.7], "range": [1.9, 1.5, 1.3], "range_without_RPBE": [1.2, 1.0, 0.8]}}, "from_the_gas": {"about": "Of an ideal gas that is trapped at every collision, and then either leaves or takes this step, on 15 sites a nm². It assumes a free way to where the path begins, which may be a ready hole in the layer, so the real chance may be orders of magnitude lower.", "collisions_per_site_and_s_at_10_Pa": [13000.0, 12000.0, 11000.0], "log10_chance_per_collision_if_the_way_in_is_free": {"rev-vdW-DF2": [0.0, -0.1, -0.2], "r²SCAN+rVV10": [0.0, 0.0, 0.0], "optB88-vdW": [0.0, -0.1, -0.2], "RPBE": [-5.2, -4.7, -4.2], "range": [5.2, 4.7, 4.2], "range_without_RPBE": [0.0, 0.1, 0.2]}}}, "in_rev-vdW-DF2": {"apart": {"HCl*": "Cl to 1 Ir", "Cl*": "Cl to 1 Ir", "H*": "H to 1 Ir"}, "along_the_path": {"before": {"eV_against_the_top_on_the_structures_mesh": -0.09, "parting_Cl1–H2_Å": 1.3, "bonded": "Cl to 1 Ir"}, "top": {"eV_against_the_top_on_the_structures_mesh": 0.0, "parting_Cl1–H2_Å": 1.45, "bonded": "Cl to 1 Ir"}, "after": {"eV_against_the_top_on_the_structures_mesh": -0.38, "parting_Cl1–H2_Å": 2.64, "bonded": "Cl to 1 Ir; H to 1 Ir"}}, "at_the_top": {"bonds_to_the_slab_Å": {"Cl1–Ir(s)": [2.52]}, "own_bonds_Å": {"Cl1–H2": 1.45}, "bader_charge_e": 0.01, "bader_charges_e": {"Cl1": -0.26, "H2": 0.27}, "work_function_eV": {"the_layer_alone": 6.13, "with_it": 5.96}, "wavenumbers_cm-1": "371i 90 120 264 459 1216", "to_the_nearest_spectators_Å": ["H2–O(l) 2.65", "Cl1–O(l) 3.36", "Cl1–O(l) 3.55"], "structure_Å": "Cl1 0.00 0.00 2.39; H2 0.70 1.08 1.73; Ir(s) -0.20 -0.27 -0.11; O(l) 1.19 3.63 1.24; O(l) -2.90 1.23 1.22; O(l) -0.25 -3.34 1.22"}}, "doubts": ["The barrier to getting through the layer from the gas has no estimate here, and may be what limits this step.", "Some of these results are doubtful; see the notes after them."], "notes_on_the_results": {"doubts": ["In rev-vdW-DF2 1 of 5 starts of HCl* didn't stay as they were. The lowest of those became Cl* + H*, 0.67 eV below the given state, which may be short-lived."]}, "run_times": ["a search for a fragment's layers with the learned potential PET-MAD (114 atoms): 1,346 s on 16 vCPUs (AMD EPYC).", "anneals by molecular dynamics, and relaxations with a learned potential, and not DFT (102 atoms): 136 s on one shared H100.", "relaxations with a learned potential, and not DFT (102 atoms): 1 s on one shared H100.", "rev-vdW-DF2 relaxation of a slab in our DFT code, 4 runs (102 atoms): 75 to 103 s each on 16 vCPUs (AMD EPYC).", "rev-vdW-DF2 single point on a slab in our DFT code, with a search for lower electronic states, 3 runs (102 to 104 atoms): 43 to 505 s each on 16 vCPUs (AMD EPYC).", "a search for a fragment's poses with the learned potential PET-MAD (98 atoms): 288 s on 16 vCPUs (AMD EPYC).", "a search for a step's saddles with the learned potential PET-MAD, 2 runs (98 to 104 atoms): 979 to 1,212 s each on 16 vCPUs (AMD EPYC, Intel Xeon).", "a search for a fragment's poses among spectators with the learned potential PET-MAD (104 atoms): 297 s on 16 vCPUs (AMD EPYC).", "rev-vdW-DF2 search for a saddle and its ends in our DFT code, with the learned potential PET-MAD choosing the steps (104 atoms): 997 s on 16 vCPUs (AMD EPYC).", "r²SCAN+rVV10 single point on a slab in our DFT code, with a search for lower electronic states, 2 runs (102 to 104 atoms): 228 to 407 s each on 16 vCPUs (AMD EPYC).", "optB88-vdW single point on a slab in our DFT code, with a search for lower electronic states, 2 runs (102 to 104 atoms): 60 to 250 s each on 16 vCPUs (AMD EPYC, Intel Xeon).", "RPBE single point on a slab in our DFT code, with a search for lower electronic states, 2 runs (102 to 104 atoms): 61 to 92 s each on 16 vCPUs (AMD EPYC, Intel Xeon).", "rev-vdW-DF2 force constants of an adsorbate by finite differences in our DFT code (104 atoms): 289 s on 16 vCPUs (AMD EPYC)."]}